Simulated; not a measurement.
{"formula": "Ba6Co6O16F", "space_group": "Cm", "property": "magnetic ground state among collinear orders", "method": {"name": "r²SCAN+U (U = 2.3 eV on Co)", "program": "dft", "known_error": "On oxides and halides with a U in our tests, it told rightly whether a magnet has a net moment or is an antiferromagnet in 158 of 184, missed measured ordered moments by 0.3 μB on average, and gave an order to 10 of 11 that really have none. Its competing phases and elements may have used any of our builds. Put on one zero, their energies agreed within 0.13 meV per atom in nine of ten, but about one magnetic run in fifty ended in another state."}, "notes": ["The moments are spins alone, and a site's is that within a sphere whose radius is about 0.4 of its atom's shortest bond.", "A label such as Co4 counts that element's sites, in the structure's order.", "In our tests on oxides, the gap in r²SCAN with a U missed measured ones by 0.5 eV on average, and was about as often too wide as too narrow.", "With a U, an order of the d orbitals can distort a crystal far more than it really does."], "caution": "Some of these results are doubtful; see the notes after them.", "values": {"magnetic_order": "antiferromagnetic", "kind_of_order_is_decided_in_this_method": false, "net_moment_μB_per_formula_unit": 0.0, "site_moments_μB": {"Co4": [0.94, -0.94], "Co1": [0.95, -0.95], "Co2": [1.05, -1.05], "Co3": [1.91, -1.91], "Co5": [2.69, -2.69], "Co6": [2.64, -2.64], "O3": [0.05, -0.05], "O6": [0.08, -0.08], "O2": [0.08, -0.08], "O1": [0.09, -0.09], "O4": [0.25, -0.25], "O5": [0.22, -0.22], "O10": [0.03, -0.03], "O7": [0.16, -0.16], "O8": [0.12, -0.12]}, "list_of_orders": [{"order": "the ground state's order (spins opposed in none of the Co1–Co4 pairs at 2.44 Å, none of the Co1–Co3 pairs at 2.45 Å, all of the Co2–Co4 pairs at 2.47 Å, all of the Co5–Co6 pairs at 3.30 Å, none of the Co2–Co5 pairs at 3.73 Å, all at 3.76 Å and all of the Co3–Co6 pairs at 3.90 Å)", "energy_meV_per_magnetic_atom": -36}, {"order": "spins opposed in none of the Co1–Co4 pairs at 2.44 Å, none of the Co1–Co3 pairs at 2.45 Å, none of the Co2–Co4 pairs at 2.47 Å, all of the Co5–Co6 pairs at 3.30 Å, none of the Co2–Co5 pairs at 3.73 Å, all at 3.76 Å and all of the Co3–Co6 pairs at 3.90 Å", "energy_meV_per_magnetic_atom": -33}, {"order": "spins opposed in none of the Co1–Co4 pairs at 2.44 Å, all of the Co1–Co3 pairs at 2.45 Å, all of the Co2–Co4 pairs at 2.47 Å, all of the Co5–Co6 pairs at 3.30 Å, none of the Co2–Co5 pairs at 3.73 Å, all at 3.76 Å and all of the Co3–Co6 pairs at 3.90 Å", "energy_meV_per_magnetic_atom": -33}, {"order": "spins opposed in none of the Co1–Co4 pairs at 2.44 Å, none of the Co1–Co3 pairs at 2.45 Å, all of the Co2–Co4 pairs at 2.47 Å, all of the Co5–Co6 pairs at 3.30 Å, all of the Co2–Co5 pairs at 3.73 Å, all at 3.76 Å and all of the Co3–Co6 pairs at 3.90 Å", "energy_meV_per_magnetic_atom": -2.0}, {"order": "parallel spins", "energy_meV_per_magnetic_atom": 0}]}, "structure": {"cell": {"a": 9.903, "b": 5.689, "c": 14.287, "beta": 90.98}, "sites": [["Ba", "2a", 0, 0, 0], ["Ba", "2a", 0.001, 0, 0.678], ["Ba", "2a", 0.0016, 0, 0.3742], ["Ba", "2a", 0.3205, 0, 0.1887], ["Ba", "2a", 0.6649, 0, 0.5333], ["Ba", "2a", 0.6692, 0, 0.8343], ["Co", "2a", 0.3285, 0, 0.6005], ["Co", "2a", 0.331, 0, 0.944], ["Co", "2a", 0.3338, 0, 0.4284], ["Co", "2a", 0.335, 0, 0.7714], ["Co", "2a", 0.668, 0, 0.0675], ["Co", "2a", 0.6725, 0, 0.2997], ["O", "2a", 0.1708, 0, 0.532], ["O", "2a", 0.1889, 0, 0.8544], ["O", "2a", 0.4818, 0, 0.6869], ["O", "2a", 0.4926, 0, 0.0315], ["O", "2a", 0.5044, 0, 0.3401], ["O", "2a", 0.7413, 0, 0.1823], ["O", "4b", 0.252, 0.2378, 0.013], ["O", "4b", 0.2534, 0.2347, 0.3522], ["O", "4b", 0.2621, 0.2209, 0.6889], ["O", "4b", 0.4024, 0.2194, 0.5189], ["O", "4b", 0.4075, 0.2138, 0.8581], ["F", "2a", 0.0553, 0, 0.1845]], "relaxed_in": "r²SCAN+U (U = 2.3 eV on Co)", "starting_structure": "a calculated one from the Materials Project"}, "ground_state": {"method": "r²SCAN+U", "program": "dft", "energy_above_hull_meV_per_atom": 13}, "notes_on_the_results": {"notes": ["A second start reached a lower form with another magnetic state, so the kind of order isn't decided.", "By their coarse meshes of k-points, the list's energies can be several meV off.", "The crystal's relaxation began in space group Amm2 with 29 atoms in the primitive cell, and didn't keep that symmetry.", "Started from a learned potential's guess instead, DFT relaxes the crystal into another form, with space group Cm and 13.76 Å³ per atom, which is 7 meV per atom lower, and which the energy above the hull doesn't count. That form is ferrimagnetic, with moments of up to 2.69 μB within atomic spheres.", "Spins are parallel out to 2.44 Å, and opposed in all of the Co2–Co4 pairs at 2.47 Å and in all of the Co5–Co6 pairs at 3.32 Å. The spins form (1 0 −1) layers 1.2 to 1.6 Å apart, three up and three down. The pairs that O bridges at over 140° are Co–O–Co at 3.73 Å (168 to 172°), all parallel; and Co–O–Co at 3.75 Å (158°) and 3.85 Å (163°), all opposed.", "This is the lowest state found from 55 collinear starts. The list's distances and energies, per Co, are from rougher runs with fewer k-points, on the structure relaxed from parallel spins. With the two compared states relaxed and with the full k-points, this state lies 40 meV per Co below parallel spins. The list leaves out further states, from −33 up.", "The electrons with a U may settle in several states, and this is the lowest that a search found in this cell. The orbitals with a U have less symmetry than the starting structure, and the atoms were free to follow. A run that starts from free atoms' orbitals, with high parallel spins, ends instead in a metal. Before DFT's relaxation, which may have begun from a structure that a learned potential had relaxed, that lies 72 meV per atom above the lowest state that a search of the orbitals finds."]}}